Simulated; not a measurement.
{"formula": "Ge3N4", "space_group": "Fd-3m", "property": "the elastic constants, and the bulk, shear and Young's moduli", "method": {"name": "small strains, starting from the crystal as relaxed in PBE+D3", "program": "our DFT code", "run_in": "PBE+D3", "as_run": ["Our DFT code strained the relaxed crystal, in PBE+D3."], "in_general": "The cell is strained slightly along each independent direction, its atoms are relaxed, and the elastic constants are read from the stresses, in the ground state's own method and magnetic order. The moduli are Hill's means for a dense polycrystal at 0 K. They say how a perfect crystal gives at first, and nothing of when it yields or breaks. Our DFT code, VASP or ABINIT gives the forces and stresses, and our own scripts fit the constants to them. Outside our DFT code they also relax the atoms, and they correct VASP's stress for its cutoff."}, "notes": ["Our DFT code strained the relaxed crystal, in PBE+D3."], "values": {"bulk_modulus_in_GPa": 225, "shear_modulus_in_GPa": 164, "Young's_modulus_in_GPa": 396}, "structure": {"origin_choice": 2, "cell": {"a": 8.257}, "sites": [["Ge", "8a", 0.125, 0.125, 0.125], ["Ge", "16d", 0.5, 0.5, 0.5], ["N", "32e", 0.2581, 0.2581, 0.2581]], "relaxed_in": "PBE+D3", "starting_structure": "a calculated one from the Materials Project"}, "notes_on_the_results": {"notes": ["Elastic constants in GPa (atoms relaxed under strains of about 1%): C₁₁ = 366, C₁₂ = 154, C₄₄ = 221.", "A polycrystal, by Hill's mean: bulk modulus 225 GPa, shear modulus 164 GPa, Young's modulus 396 GPa, Poisson's ratio 0.21."]}, "run_times": {"this_calculation": ["Our DFT code, PBE+D3 relaxation in a fixed cell for the elastic constants, 2 runs (14 atoms, 5×5×5 k-mesh): 16 s (4 steps) and 19 s (5 steps) on 4 vCPUs (AMD EPYC)."]}}